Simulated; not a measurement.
{"formula": "BaCuAsS4", "space_group": "I-4", "property": "refractive index and optical absorption", "method": {"name": "r²SCAN+rVV10 by independent particles, moved to HSE06's gap, without excitons, local fields, phonons or spin–orbit coupling", "program": "dft", "known_error": "In our tests on 54 crystals with direct gaps over 1.2 eV, it missed the refractive index measured below the gap by 3% on average, while Abbe numbers were about a quarter too high, and absorption near the edge was often only half the measured."}, "notes": ["The onsets share the error of HSE06's gap. In our tests on 80 compounds of Cu or Ag, HSE06 missed the measured gap by 0.35 eV on average, and was usually too narrow.", "The remaining notes are on the crystal's structure and ground state.", "r²SCAN+rVV10 puts Cu's and Ag's filled d levels too high, so such a compound's gap is typically 0.6 to 1.1 eV too narrow, and can close."], "structure": {"cell": {"a": 6.86, "c": 7.837}, "sites": [["Ba", "2a", 0, 0, 0], ["Cu", "2b", 0, 0, 0.5], ["As", "2c", 0, 0.5, 0.25], ["S", "8g", 0.1514, 0.2479, 0.3664]], "relaxed_in": "r²SCAN+rVV10", "starting_structure": "a calculated one from the Alexandria database"}, "values": {"refractive_index_at_long_wavelengths": 2.48, "electronic_permittivity": 6.16, "refractive_index_at_589_nm": 2.95, "refractive_index_at_589_nm_by_polarisation": {"across c": 2.98, "along c": 2.89}, "birefringence_at_long_wavelengths": 0.261, "birefringence_at_589_nm": 0.094, "abbe_number": null, "onset_of_direct_absorption_at_1_per_μm_eV": 2.12, "onset_above_band_gap_eV": 0.05, "onset_of_direct_absorption_at_10_per_μm_eV": 2.41, "direct_absorption_at_589_nm_per_μm": 0.76, "efficiency_of_an_ideal_solar_cell_0.5_μm_thick_by_direct_absorption_percent": 19.3}, "ground_state": {"method": "r²SCAN+rVV10", "program": "dft", "energy_above_hull_meV_per_atom": 115, "magnetic_order": "none"}, "notes_on_the_results": {"notes": ["Every transition is moved up by 0.82 eV, which makes the least direct gap 2.07 eV, as in HSE06. That is also its band gap.", "The transition across r²SCAN+rVV10's least direct gap, at Γ, is weak: its Kane energy 2|p|²/m is 0.61 eV, as a mean over polarisations (0.00 across c and 1.8 along c). The first transition at that point whose mean Kane energy is 1 eV or more lies 0.56 eV higher.", "Some polarisation reaches 1 per μm at 2.08 eV, and at 2.36 eV all of them do, a spread of 0.28 eV. By axis, it is first reached at 2.36 eV across c and 2.08 eV along c.", "Up to 9 eV, the mean ε₂, smoothed by 0.1 eV, has 6 peaks, of which the lowest in energy and the most prominent are 6.2 at 2.5 eV, 6.4 at 3.1 eV, 6.8 at 4.3 eV and 7.4 at 5.4 eV.", "Light of 589 nm lies above the direct gap, so the index there is the real part of a complex one, which we haven't tested and which can change fast with the wavelength. The mean index doesn't rise from 656 nm to 486, where it is 2.77 and 2.03, so it has no Abbe number.", "Sunlight (AM1.5G) offers 13.0 mA/cm² above the band gap of 2.07 eV, of which a film 500 nm thick on a mirror, with no reflection at its front, absorbs 11.8. With only the radiative loss of a perfect absorber with that gap, a film's efficiency would be 19.3%."]}, "run_times": {"this_property": ["HSE06 single point with band energies (7 atoms, 108 k-points, bands at 4 k-points): 20 s on 16 vCPUs (AMD EPYC).", "r²SCAN+rVV10 single point with independent-particle optics (7 atoms, 96 k-points, 48-point k-mesh for the optics, 73 bands, k·p interpolation between the k-points): 29 s on 4 vCPUs (AMD EPYC).", "r²SCAN+rVV10 single point with independent-particle optics (7 atoms, 96 k-points, 1 k-point for the optics, 17 empty bands): 22 s on 4 vCPUs (AMD EPYC).", "Together these used 8.7 vCPU-minutes."]}}